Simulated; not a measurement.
{"series": "Ions by the loss of I from CIₙ, in the gas", "what_changes": "the number of I ligands, n", "about": "These values are gathered from the members' own records, and the series may have further members that aren't given here. A pair of members is compared in the methods that have both. The methods disagree on it if two put it in opposite orders, each by more than any stated margin, and it's otherwise too close to tell if one is within that margin. Signs are counted likewise. A percentage is null where the mean size is within the margin. Agreement between methods doesn't show that they're right.", "quantities": [{"quantity": "the threshold at 0 K of dissociative attachment, with the electron on what is lost, in eV", "methods_and_checks": ["A threshold is the least energy that an electron has to bring for the parts at rest, with no barrier or resonance calculated, and a negative one means that the step gives out energy. Single points in PySCF, in a triple-zeta basis with diffuse functions (quadruple zeta for CCSD(T)), on ωB97X-D3(BJ) structures, with a shared spin–orbit shift and, unless the value is vertical, zero-point energy. A member may never have been made. Each ion has the lowest form that any start reached. Other isomers weren't searched for, and may lie lower. Thresholds of attachment aren't checked against measurements."], "members": [{"member": "e⁻ + CI → C + I⁻", "ωB97M-V": -0.37, "PBE0-D3(BJ)": -0.1, "r²SCAN-D4": -0.12, "B2GP-PLYP-D3(BJ)": -0.33, "CCSD(T)": -0.3}, {"member": "e⁻ + CI2 → CI + I⁻", "ωB97M-V": -0.93, "PBE0-D3(BJ)": -0.81, "r²SCAN-D4": -0.86, "B2GP-PLYP-D3(BJ)": -0.83, "CCSD(T)": -0.9}, {"member": "e⁻ + CI3 → CI2 + I⁻", "ωB97M-V": -1.05, "PBE0-D3(BJ)": -0.88, "r²SCAN-D4": -1.05, "B2GP-PLYP-D3(BJ)": -0.92, "CCSD(T)": -1.13}, {"member": "e⁻ + CI4 → CI3 + I⁻", "ωB97M-V": -1.38, "PBE0-D3(BJ)": -1.47, "r²SCAN-D4": -1.68, "B2GP-PLYP-D3(BJ)": -1.25, "CCSD(T)": -1.39}], "agreement": {"margin": 0.05, "all methods": {"on_each_member's_sign": {"agree": 4, "disagree": 0}, "on_each_pair's_order": {"agree": 6, "disagree": 0}}, "PBE0-D3(BJ) against ωB97M-V": {"on_each_member's_sign": {"agree": 4, "disagree": 0}, "on_each_pair's_order": {"agree": 6, "disagree": 0}, "mean_difference": 0.117, "mean_absolute_difference_as_percent_of_the_mean_size": 17.4, "mean_absolute_difference_in_changes_between_members_as_percent_of_their_mean_size": 35.9}, "r²SCAN-D4 against ωB97M-V": {"on_each_member's_sign": {"agree": 4, "disagree": 0}, "on_each_pair's_order": {"agree": 6, "disagree": 0}, "mean_difference": 0.005, "mean_absolute_difference_as_percent_of_the_mean_size": 16.6, "mean_absolute_difference_in_changes_between_members_as_percent_of_their_mean_size": 54.6}, "B2GP-PLYP-D3(BJ) against ωB97M-V": {"on_each_member's_sign": {"agree": 4, "disagree": 0}, "on_each_pair's_order": {"agree": 6, "disagree": 0}, "mean_difference": 0.1, "mean_absolute_difference_as_percent_of_the_mean_size": 10.7, "mean_absolute_difference_in_changes_between_members_as_percent_of_their_mean_size": 9.5}, "CCSD(T) against ωB97M-V": {"on_each_member's_sign": {"agree": 4, "disagree": 0}, "on_each_pair's_order": {"agree": 6, "disagree": 0}, "mean_difference": 0.0025, "mean_absolute_difference_as_percent_of_the_mean_size": 5.1, "mean_absolute_difference_in_changes_between_members_as_percent_of_their_mean_size": 15.6}}}, {"quantity": "the threshold at 0 K of dissociative ionisation, in eV", "methods_and_checks": ["A threshold is the least energy that an electron has to bring for the parts at rest, with no barrier or resonance calculated, and a negative one means that the step gives out energy. Single points in PySCF, in a triple-zeta basis with diffuse functions (quadruple zeta for CCSD(T)), on ωB97X-D3(BJ) structures, with a shared spin–orbit shift and, unless the value is vertical, zero-point energy. A member may never have been made. Each ion has the lowest form that any start reached. Other isomers weren't searched for, and may lie lower. The check that follows covers only the members that are marked as within it. On 16 measured thresholds of dissociative ionisation (of halomethanes, three hydrides and three carbonyls), ωB97M-V is off by a mean of 0.25 eV (2.1%), which passes the limit of 3% that was set beforehand, as do its trends."], "members": [{"member": "e⁻ + CI → C⁺ + I + 2 e⁻", "ωB97M-V": 13.86, "PBE0-D3(BJ)": 14.38, "r²SCAN-D4": 14.55, "B2GP-PLYP-D3(BJ)": 13.91, "CCSD(T)": 13.84}, {"member": "e⁻ + CI2 → CI⁺ + I + 2 e⁻", "note": "It's within the check.", "ωB97M-V": 10.54, "PBE0-D3(BJ)": 10.88, "r²SCAN-D4": 10.86, "B2GP-PLYP-D3(BJ)": 10.55, "CCSD(T)": 10.42}, {"member": "e⁻ + CI3 → CI2⁺ + I + 2 e⁻", "ωB97M-V": 10.06, "PBE0-D3(BJ)": 10.1, "r²SCAN-D4": 9.92, "B2GP-PLYP-D3(BJ)": 10.0, "CCSD(T)": 9.96}, {"member": "e⁻ + CI4 → CI3⁺ + I + 2 e⁻", "note": "It's within the check.", "ωB97M-V": 9.07, "PBE0-D3(BJ)": 8.99, "r²SCAN-D4": 8.76, "B2GP-PLYP-D3(BJ)": 9.01, "CCSD(T)": 9.01}], "agreement": {"margin": 0.05, "all methods": {"on_each_member's_sign": {"agree": 4, "disagree": 0}, "on_each_pair's_order": {"agree": 6, "disagree": 0}}, "PBE0-D3(BJ) against ωB97M-V": {"on_each_member's_sign": {"agree": 4, "disagree": 0}, "on_each_pair's_order": {"agree": 6, "disagree": 0}, "mean_difference": 0.205, "mean_absolute_difference_as_percent_of_the_mean_size": 2.3, "mean_absolute_difference_in_changes_between_members_as_percent_of_their_mean_size": 14.1}, "r²SCAN-D4 against ωB97M-V": {"on_each_member's_sign": {"agree": 4, "disagree": 0}, "on_each_pair's_order": {"agree": 6, "disagree": 0}, "mean_difference": 0.14, "mean_absolute_difference_as_percent_of_the_mean_size": 3.4, "mean_absolute_difference_in_changes_between_members_as_percent_of_their_mean_size": 23.3}, "B2GP-PLYP-D3(BJ) against ωB97M-V": {"on_each_member's_sign": {"agree": 4, "disagree": 0}, "on_each_pair's_order": {"agree": 6, "disagree": 0}, "mean_difference": -0.015, "mean_absolute_difference_as_percent_of_the_mean_size": 0.4, "mean_absolute_difference_in_changes_between_members_as_percent_of_their_mean_size": 2.7}, "CCSD(T) against ωB97M-V": {"on_each_member's_sign": {"agree": 4, "disagree": 0}, "on_each_pair's_order": {"agree": 6, "disagree": 0}, "mean_difference": -0.075, "mean_absolute_difference_as_percent_of_the_mean_size": 0.7, "mean_absolute_difference_in_changes_between_members_as_percent_of_their_mean_size": 2.3}}}, {"quantity": "the threshold at 0 K of dissociative attachment, with the electron on what remains, in eV", "methods_and_checks": ["A threshold is the least energy that an electron has to bring for the parts at rest, with no barrier or resonance calculated, and a negative one means that the step gives out energy. Single points in PySCF, in a triple-zeta basis with diffuse functions (quadruple zeta for CCSD(T)), on ωB97X-D3(BJ) structures, with a shared spin–orbit shift and, unless the value is vertical, zero-point energy. A member may never have been made. Each ion has the lowest form that any start reached. Other isomers weren't searched for, and may lie lower. Thresholds of attachment aren't checked against measurements."], "members": [{"member": "e⁻ + CI → C⁻ + I", "ωB97M-V": 1.23, "PBE0-D3(BJ)": 1.46, "r²SCAN-D4": 1.4, "B2GP-PLYP-D3(BJ)": 1.41, "CCSD(T)": 1.4}, {"member": "e⁻ + CI2 → CI⁻ + I", "ωB97M-V": 0.24, "PBE0-D3(BJ)": 0.35, "r²SCAN-D4": 0.27, "B2GP-PLYP-D3(BJ)": 0.37, "CCSD(T)": 0.35}, {"member": "e⁻ + CI3 → CI2⁻ + I", "ωB97M-V": -0.34, "PBE0-D3(BJ)": -0.22, "r²SCAN-D4": -0.4, "B2GP-PLYP-D3(BJ)": -0.21, "CCSD(T)": -0.38}, {"member": "e⁻ + CI4 → CI3⁻ + I", "ωB97M-V": -0.83, "PBE0-D3(BJ)": -0.82, "r²SCAN-D4": -1.08, "B2GP-PLYP-D3(BJ)": -0.71, "CCSD(T)": -0.92}], "agreement": {"margin": 0.05, "all methods": {"on_each_member's_sign": {"agree": 4, "disagree": 0}, "on_each_pair's_order": {"agree": 6, "disagree": 0}}, "PBE0-D3(BJ) against ωB97M-V": {"on_each_member's_sign": {"agree": 4, "disagree": 0}, "on_each_pair's_order": {"agree": 6, "disagree": 0}, "mean_difference": 0.117, "mean_absolute_difference_as_percent_of_the_mean_size": 17.8, "mean_absolute_difference_in_changes_between_members_as_percent_of_their_mean_size": 9.9}, "r²SCAN-D4 against ωB97M-V": {"on_each_member's_sign": {"agree": 4, "disagree": 0}, "on_each_pair's_order": {"agree": 6, "disagree": 0}, "mean_difference": -0.0275, "mean_absolute_difference_as_percent_of_the_mean_size": 19.3, "mean_absolute_difference_in_changes_between_members_as_percent_of_their_mean_size": 20.0}, "B2GP-PLYP-D3(BJ) against ωB97M-V": {"on_each_member's_sign": {"agree": 4, "disagree": 0}, "on_each_pair's_order": {"agree": 6, "disagree": 0}, "mean_difference": 0.14, "mean_absolute_difference_as_percent_of_the_mean_size": 21.2, "mean_absolute_difference_in_changes_between_members_as_percent_of_their_mean_size": 2.7}, "CCSD(T) against ωB97M-V": {"on_each_member's_sign": {"agree": 4, "disagree": 0}, "on_each_pair's_order": {"agree": 6, "disagree": 0}, "mean_difference": 0.0375, "mean_absolute_difference_as_percent_of_the_mean_size": 15.5, "mean_absolute_difference_in_changes_between_members_as_percent_of_their_mean_size": 13.8}}}]}